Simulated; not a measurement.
{"formula": "Ga2Te3", "space_group": "Cc", "property": "infrared spectrum", "method": {"name": "r²SCAN+rVV10, from the harmonic vibrations at Γ and the Born charges, with the response to a field in r²SCAN", "program": "dft", "known_error": "In our tests of r²SCAN on 200 measured infrared and Raman lines of 41 crystals, half of the frequencies were within 1.6% and nine in ten within 7%, soft ones worst, but no intensity was compared with a measurement."}, "notes": ["By symmetry, the optical modes are 13A′ + 14A″, seen in both Raman and infrared spectra.", "Only a few kinds of bond are examined in naming a mode's motion, so it may also stretch others.", "The lines are at their harmonic, transverse frequencies. Stability away from Γ wasn't calculated. Intensities are areas, averaged over directions and for a mole of the formula as it's written. A relative one has the largest as 100. Brackets give the direction of the field that is absorbed. Only the main shares of the kinetic energy are given.", "The values leave out spin–orbit coupling.", "The remaining notes are on the crystal's structure and ground state.", "Without spin–orbit coupling, a narrow gap in r²SCAN+rVV10 of a compound of Sb, Te, Hg or Tl can be too wide as well as too narrow.", "With spin–orbit coupling a gap in r²SCAN+rVV10 is usually too narrow, so it needn't be nearer the real one than the gap without."], "caution": "Some of these results are doubtful; see the notes after them.", "structure": {"cell": {"a": 7.231, "b": 12.634, "c": 7.21, "beta": 108.83}, "sites": [["Ga", "4a", 0, 0.0866, 0], ["Ga", "4a", 0.0283, 0.2497, 0.5032], ["Te", "4a", 0.1275, 0.4176, 0.3581], ["Te", "4a", 0.1384, 0.2637, 0.8915], ["Te", "4a", 0.1697, 0.0772, 0.3873]], "relaxed_in": "r²SCAN+rVV10", "starting_structure": "a calculated one from the Materials Project"}, "values": {"infrared_active_lines": 27, "strongest_line_cm-1": 180, "its_intensity_km_per_mol": 151, "total_intensity_km_per_mol": 804, "highest_polar_longitudinal_frequency_cm-1": 242, "lines": [{"frequency_cm-1": 40, "symmetry": "A″ (∥ b)", "relative_intensity": 0, "raman_active": true, "kinetic_energy": "Te 73%, Ga 27%"}, {"frequency_cm-1": 41, "symmetry": "A′ (⊥ b)", "relative_intensity": 4, "raman_active": true, "kinetic_energy": "Te 76%, Ga 24%"}, {"frequency_cm-1": 48, "symmetry": "A″ (∥ b)", "relative_intensity": 1, "raman_active": true, "kinetic_energy": "Te 88%"}, {"frequency_cm-1": 61, "symmetry": "A′ (⊥ b)", "relative_intensity": 7, "raman_active": true, "kinetic_energy": "Te 75%, Ga 25%"}, {"frequency_cm-1": 64, "symmetry": "A′ (⊥ b)", "relative_intensity": 3, "raman_active": true, "kinetic_energy": "Te 74%, Ga 26%"}, {"frequency_cm-1": 68, "symmetry": "A″ (∥ b)", "relative_intensity": 0, "raman_active": true, "kinetic_energy": "Te 73%, Ga 27%"}, {"frequency_cm-1": 78, "symmetry": "A′ (⊥ b)", "relative_intensity": 1, "raman_active": true, "kinetic_energy": "Te 72%, Ga 28%"}, {"frequency_cm-1": 79, "symmetry": "A″ (∥ b)", "relative_intensity": 3, "raman_active": true, "kinetic_energy": "Te 80%, Ga 20%"}, {"frequency_cm-1": 87, "symmetry": "A″ (∥ b)", "relative_intensity": 0, "raman_active": true, "kinetic_energy": "Te 62%, Ga 38%"}, {"frequency_cm-1": 89, "symmetry": "A′ (⊥ b)", "relative_intensity": 0, "raman_active": true, "kinetic_energy": "Te 67%, Ga 33%"}, {"frequency_cm-1": 95, "symmetry": "A″ (∥ b)", "relative_intensity": 1, "raman_active": true, "kinetic_energy": "Te 78%, Ga 22%"}, {"frequency_cm-1": 113, "symmetry": "A′ (⊥ b)", "relative_intensity": 4, "raman_active": true, "kinetic_energy": "Te 93%"}, {"frequency_cm-1": 134, "symmetry": "A″ (∥ b)", "relative_intensity": 2, "raman_active": true, "kinetic_energy": "Te 97%"}, {"frequency_cm-1": 136, "symmetry": "A′ (⊥ b)", "relative_intensity": 1, "raman_active": true, "kinetic_energy": "Te 98%"}, {"frequency_cm-1": 138, "symmetry": "A″ (∥ b)", "relative_intensity": 0, "raman_active": true, "kinetic_energy": "Te 97%"}, {"frequency_cm-1": 176, "symmetry": "A′ (⊥ b)", "relative_intensity": 83, "raman_active": true, "kinetic_energy": "Ga 59%, Te 41%", "motion": "stretches Ga–Te"}, {"frequency_cm-1": 178, "symmetry": "A″ (∥ b)", "relative_intensity": 9, "raman_active": true, "kinetic_energy": "Ga 62%, Te 38%", "motion": "stretches Ga–Te"}, {"frequency_cm-1": 180, "symmetry": "A′ (⊥ b)", "relative_intensity": 100, "raman_active": true, "kinetic_energy": "Ga 61%, Te 39%", "motion": "stretches Ga–Te"}, {"frequency_cm-1": 186, "symmetry": "A′ (⊥ b)", "relative_intensity": 17, "raman_active": true, "kinetic_energy": "Ga 64%, Te 36%", "motion": "stretches Ga–Te"}, {"frequency_cm-1": 186, "symmetry": "A″ (∥ b)", "relative_intensity": 15, "raman_active": true, "kinetic_energy": "Ga 68%, Te 32%", "motion": "stretches Ga–Te"}, {"frequency_cm-1": 191, "symmetry": "A″ (∥ b)", "relative_intensity": 51, "raman_active": true, "kinetic_energy": "Ga 74%, Te 26%", "motion": "stretches Ga–Te"}, {"frequency_cm-1": 197, "symmetry": "A″ (∥ b)", "relative_intensity": 36, "raman_active": true, "kinetic_energy": "Ga 78%, Te 22%", "motion": "stretches Ga–Te"}, {"frequency_cm-1": 202, "symmetry": "A′ (⊥ b)", "relative_intensity": 12, "raman_active": true, "kinetic_energy": "Ga 72%, Te 28%", "motion": "stretches Ga–Te"}, {"frequency_cm-1": 217, "symmetry": "A″ (∥ b)", "relative_intensity": 52, "raman_active": true, "kinetic_energy": "Ga 68%, Te 32%", "motion": "stretches Ga–Te"}, {"frequency_cm-1": 220, "symmetry": "A′ (⊥ b)", "relative_intensity": 89, "raman_active": true, "kinetic_energy": "Ga 70%, Te 30%", "motion": "stretches Ga–Te"}, {"frequency_cm-1": 231, "symmetry": "A″ (∥ b)", "relative_intensity": 0, "raman_active": true, "kinetic_energy": "Ga 73%, Te 27%", "motion": "stretches Ga–Te"}, {"frequency_cm-1": 235, "symmetry": "A′ (⊥ b)", "relative_intensity": 42, "raman_active": true, "kinetic_energy": "Ga 76%, Te 24%", "motion": "stretches Ga–Te"}]}, "ground_state": {"method": "r²SCAN+rVV10", "program": "dft", "energy_above_hull_meV_per_atom": 0, "magnetic_order": "none"}, "notes_on_the_results": {"notes": ["The second strongest line, at 220 cm⁻¹, is 89% as strong as the strongest, so a small error could make them change places.", "The Born charges, as means over directions and each element's atoms, are 2.56 for Ga and −1.71 for Te. A line's dipole needn't follow from the mean Born charges, since their principal values run from −2.38 to −0.53 for Te."]}, "run_times": {"this_property": ["r²SCAN+rVV10 finite-difference Γ-point phonons with their ground state (10 atoms, 80 k-points): 2.4 min on 16 vCPUs (AMD EPYC).", "r²SCAN DFPT permittivity and Born charges with their ground state (10 atoms, 80 k-points, 6×6×6 k-mesh for the density and further k-points of its own for the field's response): 3.3 min on 16 vCPUs (AMD EPYC).", "Together these used 92 vCPU-minutes."]}}